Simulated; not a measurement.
{"material": "amorphous SiO₂/largely crystalline HfO₂ with an oxide layer of 75% P and 25% Zr", "family": "dipole layers between amorphous silica and largely crystalline hafnia", "design": {"dopant": "Zr", "codopant": "P", "share": 75}, "added_cations_1e14_per_cm2": {"P": 5.44, "Zr": 1.81}, "method": "Learned potentials made this structure. NEP89 quenched the two films, and PET-MAD relaxed them, and then, with every mass set to 25 u, melted the middle of the stack at 5000 K, held it at 3200 K for 4.5 ps, cooled it to 1400 K in 9 ps and then to 100 K, and relaxed it. r²SCAN at 500 eV (PAW, Γ point, dipole correction) then relaxed it for up to 12 steps, towards 0.12 eV/Å. Atoms tagged 0 stayed where the potentials put them, and those tagged 2 moved as one body. The undoped stacks' and crystalline oxides' values were calculated beforehand in the DFT code, with the same PAW files. A threshold shift is the vacuum step of a blank, which is the same stack with a layer of HfO₂, less this stack's. In trials with P alone, no chain of bonds joined the silica to the hafnia in 3 of 16 cells. The shift of such a cell is that of two separate faces with the oxide between them, and not of a bonded gate stack.", "check_against_measurements": "This method missed its check: for six elements, differences between mean shifts were 0.32 V off, where 0.25 was allowed and predicting no change gives 0.44. That supports a large change's direction, and not its size. The other quantities are unchecked. No measured shift was compared for P. No measured shift was compared for Zr.", "limits": "There is no silicon channel, gate metal or fixed charge, and the layer was put at the interface by hand. The potentials have no explicit long-range electrostatics. PET-MAD's energies favour large dipoles more than r²SCAN's do, so it probably exaggerates differences between layers. The slab's free faces can set its gap. The melt's height is fixed by an assumed volume for each oxide, which the added thickness mostly repeats.", "note": "This is one small glass. Its step scatters from glass to glass by 0.6 to 1.2 V, depending on the layer, so only the mean of many is a prediction. A state's shares are as the DFT code divides it among the atoms, and another division would give other shares.", "zero_of_the_shifts": "The blank only adds HfO₂ to HfO₂, which should shift nothing, yet its vacuum step lies 0.26 ± 0.05 V from that of the stack with no layer, for an unknown cause. So the zero of these shifts is unsure by about that much, and those from the blank were mostly more negative than the measured ones.", "threshold_shift_of_all_cells_V": {"mean": -0.471, "standard_error": 0.108, "cells": 128, "mean_from_the_stack_with_no_layer": -0.206}, "r2SCAN": {"vacuum_step_hafnia_less_silica_eV": -0.931, "slab_gap_eV": 3.638, "highest_filled_state_shares": {"O": 0.96, "Si": 0.0, "Hf": 0.04, "P": 0.0, "Zr": 0.0}, "lowest_empty_state_shares": {"O": 0.32, "Si": 0.0, "Hf": 0.05, "P": 0.02, "Zr": 0.61}, "threshold_shift_V": -0.628, "largest_force_left_eV_per_angstrom": 0.865, "dopants": {"P": {"effective_coordination_number": 3.77, "oxygen_bond_angstrom": 1.529, "share_of_its_oxygens_on_Si": 0.1, "share_of_its_oxygens_on_Hf": 0.52}, "Zr": {"effective_coordination_number": 5.11, "oxygen_bond_angstrom": 2.073, "share_of_its_oxygens_on_Si": 0.1, "share_of_its_oxygens_on_Hf": 0.5}}, "Si_O_Si_bridges": 46, "oxygens_on_one_Si": 4, "O_O_bonds": 0}, "structure_from_the_learned_potentials": {"cell_angstrom": [10.5, 10.5, 30.0], "elements": "O O Si O O O O Si Si O O Si O O O Si O O Si Si Si O O Si O O O Si O O Si Si O O O O O Si Si O O O Si Si O O Si O O Si O O O O O O O O O Si O Si Si O O O O Si Si O O Si O Hf O Hf O Hf Hf O O Hf Hf O O O O Hf O O O O O O O Hf O Hf O Hf O Hf O O Hf O O Hf O O O Hf O Hf O O O O O Hf O O O Hf O O O O Hf Hf O Hf Hf Hf O O O Hf O O O O O Hf O O O O O O P P P O O O O O Zr O P O P O O O P O Zr O O", "tags": "011101000101001110010010000011001100010010101110111010100001101011110111112211121121222211222112111112122111222222221111121112121221121222211222111111111111111111111111111", "positions_angstrom": [[2.293, 9.936, 7.158], [7.812, 0.482, 10.006], [4.845, 7.262, 11.501], [2.508, 6.035, 10.273], [10.026, 10.475, 7.363], [8.763, 7.278, 12.908], [7.614, 9.796, 6.054], [3.198, 8.731, 6.563], [0.568, 2.601, 8.631], [4.514, 9.798, 12.801], [9.346, 1.275, 5.266], [4.072, 9.991, 11.226], [1.461, 1.271, 8.639], [9.196, 4.045, 5.398], [5.677, 3.281, 12.294], [6.532, 5.738, 9.684], [3.545, 4.724, 13.361], [6.15, 9.936, 8.21], [1.002, 10.329, 8.057], [7.116, 3.656, 11.606], [3.392, 6.002, 7.44], [3.493, 7.612, 7.716], [7.636, 4.978, 12.44], [0.441, 7.893, 5.763], [5.853, 1.203, 6.248], [0.282, 7.858, 7.405], [1.754, 5.787, 7.506], [6.083, 5.442, 6.705], [7.67, 6.664, 10.429], [5.12, 0.493, 10.524], [0.398, 6.431, 8.215], [9.341, 2.633, 6.187], [6.916, 4.199, 10.058], [3.457, 3.611, 10.966], [2.081, 8.043, 5.491], [0.166, 2.857, 7.089], [4.703, 9.292, 6.082], [2.863, 4.508, 9.744], [6.062, 10.117, 6.593], [10.09, 9.16, 5.182], [3.489, 2.196, 13.399], [6.029, 2.026, 8.709], [2.662, 6.08, 13.286], [9.2, 10.286, 5.958], [0.878, 9.394, 9.349], [1.478, 3.784, 9.272], [0.993, 9.822, 10.894], [9.614, 5.577, 7.619], [10.243, 0.356, 11.225], [4.059, 3.407, 12.481], [9.764, 2.344, 9.572], [6.267, 6.156, 8.148], [3.581, 7.133, 12.484], [4.55, 5.86, 6.238], [2.507, 10.425, 11.185], [10.116, 6.56, 5.251], [7.469, 5.895, 5.932], [5.995, 3.833, 6.709], [8.076, 2.392, 7.166], [6.3, 0.572, 9.393], [4.451, 8.546, 10.596], [9.087, 5.544, 6.043], [9.027, 1.38, 10.657], [3.85, 4.76, 8.409], [1.045, 8.311, 11.553], [1.252, 5.959, 12.467], [5.144, 6.025, 10.508], [1.231, 6.766, 11.027], [6.465, 2.39, 7.191], [8.185, 2.424, 11.636], [0.161, 6.552, 9.81], [7.574, 6.559, 12.063], [4.781, 4.482, 19.093], [8.096, 0.9, 20.75], [4.678, 0.578, 22.809], [8.17, 1.84, 24.388], [1.287, 9.637, 18.842], [1.194, 5.71, 20.71], [1.221, 4.921, 17.111], [6.416, 2.991, 24.816], [8.387, 4.972, 18.909], [6.446, 8.958, 19.329], [9.916, 4.425, 23.285], [9.727, 2.003, 20.588], [4.677, 5.828, 22.803], [9.923, 0.549, 24.762], [1.166, 0.583, 22.804], [4.672, 7.087, 24.385], [2.773, 9.647, 14.651], [10.304, 7.047, 20.176], [9.926, 8.24, 24.814], [8.173, 8.556, 23.001], [4.675, 8.554, 22.996], [6.412, 9.816, 21.166], [7.912, 7.677, 19.966], [4.671, 1.84, 24.388], [6.328, 1.818, 20.518], [4.564, 5.703, 20.577], [5.023, 7.516, 19.676], [3.363, 1.405, 15.292], [4.762, 10.109, 19.038], [1.168, 1.84, 24.386], [9.173, 8.243, 17.412], [1.167, 3.307, 22.995], [1.169, 7.091, 24.381], [9.674, 9.792, 21.142], [8.221, 6.036, 16.658], [5.176, 4.114, 17.246], [6.426, 0.549, 24.759], [4.67, 3.302, 22.993], [2.919, 5.798, 24.747], [9.923, 9.677, 23.288], [8.166, 5.833, 22.804], [2.918, 4.421, 23.282], [8.167, 3.306, 22.997], [1.161, 5.831, 22.801], [3.106, 8.175, 17.236], [2.896, 4.614, 21.216], [8.107, 10.194, 19.075], [9.663, 8.805, 19.489], [2.661, 6.914, 20.073], [2.92, 8.238, 24.813], [2.854, 1.821, 20.373], [4.571, 0.84, 20.714], [9.949, 4.666, 21.206], [6.421, 5.798, 24.761], [3.2, 5.117, 16.903], [6.42, 8.239, 24.818], [3.245, 8.697, 19.376], [6.426, 9.673, 23.29], [8.178, 0.582, 22.806], [1.037, 2.492, 20.062], [8.318, 5.853, 20.704], [6.419, 4.424, 23.287], [4.377, 2.649, 16.273], [9.918, 2.992, 24.814], [2.92, 0.548, 24.755], [8.172, 7.088, 24.389], [2.919, 2.989, 24.813], [6.476, 5.124, 21.12], [7.24, 3.727, 17.113], [1.172, 8.557, 22.991], [9.916, 5.799, 24.757], [2.923, 9.673, 23.288], [0.196, 2.991, 13.028], [0.682, 1.513, 18.304], [6.68, 8.016, 17.348], [2.722, 0.592, 17.206], [3.216, 9.674, 21.1], [6.19, 7.336, 12.43], [8.399, 4.641, 17.435], [0.81, 3.127, 14.33], [7.999, 7.604, 16.721], [1.174, 4.316, 19.089], [8.516, 9.756, 13.527], [0.998, 4.443, 15.024], [4.881, 8.187, 14.72], [1.299, 1.986, 15.172], [1.307, 8.312, 15.842], [7.934, 7.936, 15.193], [8.902, 8.431, 13.974], [5.647, 5.699, 16.212], [1.33, 0.259, 17.706], [9.739, 4.11, 16.984], [2.487, 6.78, 14.762], [4.945, 0.169, 15.05], [4.296, 9.508, 14.299], [10.33, 8.205, 14.52], [4.128, 6.859, 16.116], [0.804, 6.758, 16.997], [0.55, 10.103, 16.557]]}, "structure_after_r2SCAN": {"cell_angstrom": [10.5, 10.5, 30.0], "elements": "O O Si O O O O Si Si O O Si O O O Si O O Si Si Si O O Si O O O Si O O Si Si O O O O O Si Si O O O Si Si O O Si O O Si O O O O O O O O O Si O Si Si O O O O Si Si O O Si O Hf O Hf O Hf Hf O O Hf Hf O O O O Hf O O O O O O O Hf O Hf O Hf O Hf O O Hf O O Hf O O O Hf O Hf O O O O O Hf O O O Hf O O O O Hf Hf O Hf Hf Hf O O O Hf O O O O O Hf O O O O O O P P P O O O O O Zr O P O P O O O P O Zr O O", "tags": "011101000101001110010010000011001100010010101110111010100001101011110111112211121121222211222112111112122111222222221111121112121221121222211222111111111111111111111111111", "positions_angstrom": [[2.293, 9.936, 7.158], [7.817, 0.497, 10.014], [4.904, 7.309, 11.466], [2.526, 6.052, 10.25], [10.026, 10.475, 7.363], [8.876, 7.248, 12.838], [7.614, 9.796, 6.054], [3.198, 8.731, 6.563], [0.568, 2.601, 8.631], [4.541, 9.839, 12.756], [9.346, 1.275, 5.266], [4.105, 9.991, 11.18], [1.461, 1.271, 8.639], [9.196, 4.045, 5.398], [5.716, 3.233, 12.303], [6.551, 5.731, 9.681], [3.798, 4.953, 13.238], [6.15, 9.936, 8.21], [1.002, 10.329, 8.057], [7.15, 3.655, 11.607], [3.392, 6.002, 7.44], [3.493, 7.612, 7.716], [7.642, 4.992, 12.43], [0.441, 7.893, 5.763], [5.853, 1.203, 6.248], [0.282, 7.858, 7.405], [1.754, 5.787, 7.506], [6.083, 5.442, 6.705], [7.712, 6.648, 10.394], [5.121, 0.538, 10.507], [0.398, 6.431, 8.215], [9.341, 2.633, 6.187], [6.92, 4.189, 10.059], [3.503, 3.644, 10.949], [2.081, 8.043, 5.491], [0.166, 2.857, 7.089], [4.703, 9.292, 6.082], [2.858, 4.517, 9.736], [6.062, 10.117, 6.593], [10.09, 9.16, 5.182], [3.365, 2.495, 13.502], [6.029, 2.026, 8.709], [2.747, 6.192, 13.238], [9.2, 10.286, 5.958], [0.903, 9.378, 9.333], [1.483, 3.778, 9.277], [1.01, 9.826, 10.871], [9.614, 5.577, 7.619], [10.285, 0.383, 11.166], [4.125, 3.552, 12.453], [9.748, 2.355, 9.544], [6.267, 6.156, 8.148], [3.592, 7.292, 12.399], [4.55, 5.86, 6.238], [2.538, 10.401, 11.148], [10.116, 6.56, 5.251], [7.469, 5.895, 5.932], [5.995, 3.833, 6.709], [8.076, 2.392, 7.166], [6.312, 0.577, 9.389], [4.562, 8.581, 10.523], [9.087, 5.544, 6.043], [9.05, 1.388, 10.648], [3.85, 4.76, 8.409], [1.041, 8.318, 11.531], [1.327, 5.986, 12.465], [5.173, 6.03, 10.517], [1.251, 6.773, 11.02], [6.465, 2.39, 7.191], [8.235, 2.441, 11.643], [0.174, 6.541, 9.811], [7.634, 6.568, 12.028], [5.132, 4.522, 19.046], [8.511, 1.023, 20.621], [5.094, 0.711, 22.674], [8.586, 1.973, 24.253], [1.681, 9.78, 18.931], [1.605, 5.851, 20.553], [1.522, 4.759, 16.955], [6.832, 3.124, 24.682], [8.786, 5.154, 18.687], [6.859, 9.05, 19.23], [10.332, 4.559, 23.151], [10.166, 2.085, 20.538], [5.093, 5.961, 22.668], [10.339, 0.683, 24.627], [1.582, 0.716, 22.67], [5.088, 7.221, 24.25], [2.942, 9.628, 14.718], [10.712, 7.151, 20.003], [10.341, 8.374, 24.68], [8.589, 8.689, 22.867], [5.09, 8.688, 22.862], [6.836, 9.957, 21.041], [8.334, 7.789, 19.895], [5.086, 1.973, 24.253], [6.766, 1.955, 20.376], [4.956, 5.81, 20.47], [5.446, 7.6, 19.522], [3.647, 1.379, 15.421], [5.183, 10.203, 18.916], [1.583, 1.974, 24.252], [9.712, 8.291, 17.103], [1.582, 3.44, 22.86], [1.585, 7.224, 24.247], [10.091, 9.889, 21.03], [8.568, 6.162, 16.404], [5.454, 4.241, 17.174], [6.842, 0.683, 24.625], [5.085, 3.435, 22.858], [3.335, 5.931, 24.612], [10.338, 9.811, 23.154], [8.581, 5.967, 22.67], [3.334, 4.554, 23.148], [8.583, 3.44, 22.862], [1.577, 5.964, 22.667], [3.283, 8.231, 17.239], [3.254, 4.68, 21.084], [8.538, 10.289, 18.947], [10.067, 8.941, 19.392], [3.123, 7.046, 20.066], [3.336, 8.371, 24.678], [3.285, 1.927, 20.286], [5.01, 0.952, 20.59], [10.385, 4.754, 21.07], [6.836, 5.931, 24.626], [3.512, 5.098, 16.812], [6.836, 8.373, 24.684], [3.663, 8.811, 19.288], [6.841, 9.806, 23.156], [8.594, 0.716, 22.671], [1.483, 2.693, 20.165], [8.739, 5.937, 20.542], [6.834, 4.558, 23.152], [4.739, 2.707, 16.193], [10.333, 3.125, 24.68], [3.336, 0.682, 24.62], [8.587, 7.221, 24.254], [3.335, 3.123, 24.678], [6.894, 5.255, 20.977], [7.518, 3.912, 16.949], [1.588, 8.691, 22.856], [10.332, 5.932, 24.622], [3.339, 9.807, 23.153], [0.817, 2.89, 12.814], [1.124, 1.689, 18.326], [7.244, 8.205, 17.324], [3.104, 0.634, 17.268], [3.657, 9.801, 20.998], [6.262, 7.373, 12.385], [8.723, 4.776, 17.22], [1.577, 2.833, 14.056], [8.424, 7.722, 16.532], [1.549, 4.408, 18.983], [8.77, 9.763, 13.225], [1.68, 4.071, 14.939], [5.031, 8.177, 14.641], [1.609, 1.618, 15.005], [1.348, 8.309, 15.885], [8.176, 8.145, 15.055], [9.128, 8.478, 13.781], [5.88, 5.986, 16.381], [1.687, 0.383, 17.786], [10.017, 4.187, 16.722], [2.588, 6.821, 14.729], [5.16, 0.169, 14.926], [4.42, 9.495, 14.258], [10.544, 8.272, 14.365], [4.227, 6.906, 16.092], [1.118, 6.613, 16.918], [0.869, 10.183, 16.702]]}, "run_times": ["melt and quench of 2 cells with the learned potential PET-MAD, 64 runs (171 atoms): 2,041 to 5,690 s each on 4 vCPUs (AMD EPYC, Intel Xeon).", "r²SCAN relaxation, 128 runs (171 atoms): 149 to 889 s each on 16 vCPUs (AMD EPYC, Intel Xeon).", "HSE06 single point, 4 runs (171 atoms): 454 to 640 s each on 16 vCPUs (AMD EPYC, Intel Xeon)."]}